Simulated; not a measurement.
{"formula": "MgSiAsP", "space_group": "Cc", "property": "point defect", "of": {"defect": "Al on Si's site"}, "method": {"name": "HSE06 supercell at one k-point, with the atoms held where r²SCAN left them after a search in PBEsol, and corrected for its size", "program": "VASP 6.6.1, with our DFT code for the band gap and the permittivities, and pydefect 0.10.1 for the correction", "known_error": "Only two deep acceptors' levels were checked, which were 0.06 and 0.13 eV deeper than measured."}, "notes": ["Charges from +1 to −1 were calculated, in a supercell of 48 atoms whose images lie 10.5 Å apart. There, at one mean-value k-point, away from Γ, VASP relaxed eight defect structures with PBEsol, and then, with r²SCAN, the best at each charge that the defect held. A relaxation stops, often at its first step in the second functional, once it is predicted to gain under 4 meV more in the first or 8 meV in the second, and that gain is counted. One that runs out of steps may have up to 50 meV left. The size correction (after Kumagai and Oba) uses a static permittivity of 10.4 to 10.7 by axis.", "Only the nearest neighbours are listed, so longer bonds may be left out.", "The remaining notes are on the crystal's structure and ground state.", "The gap in r²SCAN is typically 20 to 30% too narrow, by our tests."], "caution": "Some of these results are doubtful; see the notes after them.", "structure": {"cell": {"a": 8.232, "b": 8.232, "c": 6.594, "beta": 127.78}, "sites": [["Mg", "4a", 0, 0.1317, 0], ["Si", "4a", 0.0118, 0.3802, 0.4996], ["As", "4a", 0.1519, 0.1429, 0.7494], ["P", "4a", 0.1127, 0.3969, 0.2502]], "relaxed_in": "r²SCAN", "starting_structure": "a calculated one from the Open Quantum Materials Database"}, "values": {"host_band_gap_eV": 1.86, "stable_charges": [0, -1], "transition_levels": [{"charges": "0/-1", "above_valence_band_eV": null, "below_conduction_band_eV": null}]}, "ground_state": {"method": "r²SCAN", "program": "our DFT code", "energy_above_hull_meV_per_atom": 2, "magnetic_order": "none"}, "notes_on_the_results": {"notes": ["VASP then ran HSE06 on two of the defect's structures and on the perfect cell, with the atoms held. Those are the states that were stable in r²SCAN or might become so, and the hybrid hasn't tested any other charge. The valence-band top is the perfect cell's highest level, moved by r²SCAN's step from its k-point to the true top, and the gap of 1.9 eV is HSE06's by our DFT code.", "A carrier is widely spread in the hybrid. In so small a cell its exchange with itself and the size correction then make its level too deep, so that isn't settled. In our tests such acceptors came out 0.15 to 0.35 eV deeper than measured.", "As the Fermi level rises through the gap, the defect's charge goes from 0 to −1. (0/−1) isn't settled, and came out 0.18 eV above the valence-band top and 1.68 eV below the conduction-band bottom. No positive state was found to be stable in the gap.", "Counting from the valence-band top, the study from r²SCAN's energies, in the same gap, has (0/−1) shallow, about 0.047 eV from the valence-band top by a hydrogen-like model.", "At a charge of −1, it has 2 P at 2.34 Å and 2 As at 2.43 Å, where Si had 2 P at 2.26 Å and 2 As at 2.35 Å. At a charge of 0, with one unpaired electron and 51% of the atoms' spin on three As and one P, it has 2 P at 2.36 Å and 2 As at 2.43 Å, where Si had 2 P at 2.26 Å and 2 As at 2.35 Å.", "At a charge of 0 a carrier has a wide orbital, which in so small a cell gains up to 0.12 eV too much by exchange with itself, so it may be bound that much less."]}, "run_times": {"this_property": ["Our DFT code, r²SCAN single point (8 atoms, 60 k-points): 7 s on 4 vCPUs (AMD EPYC).", "Our DFT code, HSE06 single point with band energies (8 atoms, 60 k-points, bands at 4 k-points): 65 s on 16 vCPUs (AMD EPYC).", "Our DFT code, r²SCAN single point with band energies (8 atoms, 5×5×5 k-mesh, bands at 4 k-points): 13 s on 4 vCPUs (AMD EPYC).", "Our DFT code, r²SCAN DFPT Γ-point phonons, permittivity and Born charges with their ground state (8 atoms, 80 k-points, further k-points of its own for the field's response): 46 s on 16 vCPUs (AMD EPYC).", "pydefect, finite-size charge corrections, 9 runs: 1 to 3 s each on 4 vCPUs (AMD EPYC), summing to 19 s.", "Its runs, timed or not, include those on the perfect crystal, and the semilocal search for the defect's structures."]}}